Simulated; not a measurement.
{"formula": "PbZnCl4", "space_group": "I4_1/amd", "property": "effective masses", "method": {"name": "r²SCAN+rVV10 without spin–orbit coupling or phonons, as the bare bands' conductivity masses, averaged over each edge's carriers at 300 K", "program": "The DFT code and BoltzTraP2 26.3.1", "known_error": "Without spin–orbit coupling, masses in compounds of Tl, Pb, Bi, Po or At can be far off, and in our tests on two lead chalcogenides were about four times the measured ones or more."}, "notes": ["A carrier's mass is the harmonic mean over directions.", "The distance to the next band is the least at one k-point, among the states within 0.1 eV of the edge.", "Spin–orbit coupling on its heavy atoms can change the masses markedly.", "Coordinates of k are in the reciprocal axes of the conventional cell.", "The remaining notes are on the crystal's structure and ground state.", "Without spin–orbit coupling, the gap in r²SCAN+rVV10 of a halide of Tl or Pb is typically about 10% too narrow.", "With spin–orbit coupling a gap in r²SCAN+rVV10 is usually too narrow, so it needn't be nearer the real one than the gap without."], "structure": {"origin_choice": 2, "cell": {"a": 9.17, "c": 8.068}, "sites": [["Pb", "4a", 0, 0.75, 0.125], ["Zn", "4b", 0, 0.25, 0.375], ["Cl", "16h", 0, 0.0644, 0.1917]], "relaxed_in": "r²SCAN+rVV10", "starting_structure": "a calculated one from the Alexandria database"}, "values": {"electron_mass_mₑ": 1.2, "electron_masses_by_direction_mₑ": {"in the ab plane": 0.92, "along c": 2.6}, "electron_density_of_states_mass_mₑ": 3.5, "effective_density_of_conduction_states_at_300_K_per_cm3": 1.6e+20, "conduction_bottom_at": "near k = (0, 0, 0.24)", "distance_to_the_next_conduction_band_eV": 0.0, "hole_mass_mₑ": 1.1, "hole_masses_by_direction_mₑ": {"in the ab plane": 0.77, "along c": 5.1}, "hole_density_of_states_mass_mₑ": 3.1, "effective_density_of_valence_states_at_300_K_per_cm3": 1.4e+20, "valence_top_at": "near k = (0.4, 0.4, 0)", "distance_to_the_next_valence_band_eV": 0.0}, "ground_state": {"method": "r²SCAN+rVV10", "program": "dft", "energy_above_hull_meV_per_atom": 41, "magnetic_order": "none"}, "run_times": {"this_property": ["r²SCAN+rVV10 single point with band energies, 2 runs (12 atoms, 3×3×3 k-mesh): 3 s (bands at 2 k-points) and 7 s (bands at 27 k-points) on 4 vCPUs (AMD EPYC).", "r²SCAN+rVV10 single point with band energies, 5 runs (12 atoms, 3×3×3 k-mesh): from 13 s (bands at 151 k-points) to 21 s (bands at 252 k-points) on 16 vCPUs (Intel Xeon), summing to 86 s.", "BoltzTraP2, band interpolation and Boltzmann transport (12 atoms, 7 bands, 652 irreducible k-points): 14 s on 4 vCPUs (AMD EPYC).", "Together these used 25 vCPU-minutes."]}}